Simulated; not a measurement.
{"material": "amorphous LaAlO₃", "defect": "Y in place of La", "method": "These results are calculated by density functional theory, in the hybrid HSE06 unless a key names another functional. The film is modelled by 6 periodic cells, with no surface, which were chosen from 8 for a low energy and a wide gap. First the learned potential PET-MAD-S 1.6 quenched them from the melt at about 60 K/ps, with springs to keep hot anions from pairing. r²SCAN then aged each by keeping whichever of over 100 local disturbances lowered it, and r²SCAN+rVV10 relaxed it to zero stress. Plain r²SCAN then relaxed its atoms once more. Each site is a random La atom of a cell. The film only relaxes about the defect, and isn't melted or annealed with it, so an impurity that was there during growth may be bonded otherwise. Our plane-wave PAW DFT code relaxed each charge at fixed volume and spin, first in r²SCAN (500 eV) from distorted starts and from the neighbouring charges' structures, and then in HSE06 (450 eV) from the best of those, at the k-point (¼, ¼, ¼), with Γ too for the band edges. Spin–orbit coupling and zero-point motion are left out. Charged cells have Kumagai and Oba's correction, and vertical levels that of Gake et al., both in our own code, with the film's dielectric constants from perturbation theory in r²SCAN, at Γ in one to three of its cells.", "known_error": "In our tests, mostly on vacancies, H and main-group guests in oxides and nitrides, a site's thermodynamic level in HSE06 moved by 0.05 eV in VASP at the same structures (root mean square), by 0.2 in a cell four times as large, and by 0.2 with 60% more starts, which moved a mean of six sites by 0.1. Most hardly moved, and a few by 1 eV or more. Those starts moved HSE06's vertical levels by 0.4 eV, and formation energies in both HSE06 and r²SCAN by 0.2, apart from two sites in Si₃N₄. Where we compared them, HSE06's gaps of such cells lay from about 1.5 eV under measured ones (SiO₂ and AlN) to about 1 over (Nb₂O₅), so whether a level near an edge is in a real film's gap isn't settled.", "check_against_measurements": "In HSE06, eleven vertical levels in amorphous oxides were 0.9 eV from measured absorption, photoemission and detrapping energies (root mean square), which misses our bar of 0.6, though an absorption also has the attraction that these leave out. The error in a change was 1.2 eV, against 2.1 for predicting none. HSE06's thermodynamic levels in two silicate glasses failed against redox potentials in melts: under 80% of pairs were in order, and changes were worse than predicting none. A melt compensates each charge and these cells don't, and the errors follow the defect's charge, by about 1 eV for each unit.", "definitions": "A level is the Fermi level at which two relaxed charges are equal in energy, whatever barrier lies between them. A vertical level keeps the atoms of its first charge, and has no attraction between electron and hole. Each method's edges are its own highest filled and lowest empty levels of the same cell with nothing added. They can be tail states, and they and the film's own traps can lie on the miscoordinated atoms that a fast quench leaves. U is the level at which a charge gains an electron less that at which it loses one. It is given only at sites where every carrier is on or beside the defect, and the spin on the Y changes in both steps with no bond between anions made or broken, so its mean needn't be the difference of the mean levels. A carrier counts as spread if under about half of it lies in a sphere of 15 atoms' volume. So small a cell can't hold a shallow, hydrogen-like state. A state with no unpaired electron is spin-restricted. Each method has its own state of each charge, which is the lowest that it found, except that one with a spread carrier has to be 0.7 eV lower to count, and one with a carrier trapped elsewhere 0.5 eV. Charges that weren't tried can be lower, as the film itself can trap further carriers. A bond is any contact within 0.45 Å of the covalent radii's sum that no third atom bridges at over 80°. Formation energies have the Fermi level at the method's own valence edge, and exchange atoms with hcp Y and double hcp La. They leave out what the glass itself gained, where undoing the defect shows a gain. If the Y held all the change, its formal valence would be the charge plus 3.", "charges_tried": ["+1", "0", "−1"], "sites": 6, "levels": [{"charges": "+1/0", "above_valence_edge_in_hse06_ev": {"mean": 0.84, "standard_deviation": 0.34, "sites": 6}, "below_conduction_edge_in_hse06_ev": {"mean": 4.43, "standard_deviation": 0.38, "sites": 6}, "above_valence_edge_by_site_in_hse06_ev": [0.86, 1.15, 1.05, 0.18, 0.86, 0.91], "above_valence_edge_where_all_carriers_are_on_or_beside_the_defect_in_hse06_ev": {"mean": 0.54, "standard_deviation": 0.51, "sites": 2}, "above_valence_edge_in_r2scan_ev": {"mean": 0.2, "standard_deviation": 0.13, "sites": 6}, "notes_on_hse06": ["At 4 of the 6 sites a carrier lies mainly on the film's atoms beyond the defect's first neighbours at charge +1, in a trap that the film has anyway or that the defect made.", "At 2 of the 6 sites the spin changes on the atoms beside the Y, and hardly on the Y itself."]}, {"charges": "0/−1", "above_valence_edge_in_hse06_ev": {"mean": 4.87, "standard_deviation": 0.11, "sites": 6}, "below_conduction_edge_in_hse06_ev": {"mean": 0.39, "standard_deviation": 0.13, "sites": 6}, "above_valence_edge_by_site_in_hse06_ev": [4.74, 4.94, 4.74, 4.97, 4.84, 4.99], "above_valence_edge_where_all_carriers_are_on_or_beside_the_defect_in_hse06_ev": {"mean": 4.99, "sites": 1}, "above_valence_edge_in_r2scan_ev": {"mean": 4.02, "standard_deviation": 0.16, "sites": 6}, "notes_on_hse06": ["At 5 of the 6 sites a carrier lies mainly on the film's atoms beyond the defect's first neighbours at charge −1, in a trap that the film has anyway or that the defect made."]}], "vertical_levels": [{"from_charge": "+1", "to_charge": "0", "above_valence_edge_in_hse06_ev": {"mean": 1.95, "standard_deviation": 0.74, "sites": 2}, "below_conduction_edge_in_hse06_ev": {"mean": 3.34, "standard_deviation": 0.86, "sites": 2}, "above_valence_edge_by_site_in_hse06_ev": [null, null, null, 1.42, null, 2.47], "notes_on_hse06": ["At 4 of the 6 sites there is no value, as a carrier lay away from the defect, the orbital nearest the gap wasn't the defect's, the changed state wasn't found on it, or a calculation failed. The mean leaves such sites out."]}], "states_in_hse06": [{"charge": "+1", "sites_by_where_its_carriers_lie": {"some trapped elsewhere in the film": 4, "on or beside the defect": 2}, "sites_where_it_is_the_lowest_of_the_charges_tried_somewhere_in_the_gap": 6, "sites_by_unpaired_electrons": {"1": 6}, "sites_by_element_with_most_spin": {"O": 6}, "the_guests_spin_and_bonds_are_of": "the 2 of these sites with no carrier elsewhere", "spin_on_the_added_Y_where_the_state_has_unpaired_electrons": {"mean": -0.01, "standard_deviation": 0.0, "sites": 2}, "bonds_of_the_added_Y": {"O": {"mean_number": 6.0, "mean_length_angstrom": 2.32}}, "formation_energy_in_r2scan_ev": {"mean": -0.29, "standard_deviation": 0.13, "sites": 6}}, {"charge": "0", "sites_where_it_is_the_lowest_of_the_charges_tried_somewhere_in_the_gap": 6, "sites_by_unpaired_electrons": {"0": 6}, "bonds_of_the_added_Y": {"O": {"mean_number": 6.7, "mean_length_angstrom": 2.38}}, "formation_energy_in_r2scan_ev": {"mean": -0.09, "standard_deviation": 0.1, "sites": 6}}, {"charge": "−1", "sites_by_where_its_carriers_lie": {"some trapped elsewhere in the film": 5, "on or beside the defect": 1}, "sites_where_it_is_the_lowest_of_the_charges_tried_somewhere_in_the_gap": 6, "sites_by_unpaired_electrons": {"1": 6}, "sites_by_element_with_most_spin": {"La": 6}, "the_guests_spin_and_bonds_are_of": "the 1 of these sites with no carrier elsewhere", "spin_on_the_added_Y_where_the_state_has_unpaired_electrons": {"mean": 0.23, "sites": 1}, "bonds_of_the_added_Y": {"O": {"mean_number": 5.0, "mean_length_angstrom": 2.3}}, "formation_energy_in_r2scan_ev": {"mean": 3.94, "standard_deviation": 0.1, "sites": 6}}], "film": {"cells": 6, "atoms_in_a_cell": {"Al": 21, "La": 21, "O": 63}, "atoms_of_all_its_cells_by_number_of_bonds_in_r2scan": {"Al": {"4": 109, "5": 17}, "La": {"5": 3, "6": 33, "7": 62, "8": 23, "9": 5}, "O": {"3": 127, "4": 239, "5": 12}}, "density_in_r2scan_rvv10_g_per_cm3": 4.96, "static_dielectric_constant_in_r2scan": 16.1, "electronic_dielectric_constant_in_r2scan": 3.51, "gap_in_hse06_ev": 5.27, "gap_in_r2scan_ev": 4.18, "cells_found_to_trap_one_hole_stably_with_nothing_added_in_hse06": "6 of 6", "level_of_that_hole_above_valence_edge_in_hse06_ev": {"mean": 0.91, "standard_deviation": 0.12, "sites": 6}, "cells_found_to_trap_one_electron_stably_with_nothing_added_in_hse06": "6 of 6", "level_of_that_electron_above_valence_edge_in_hse06_ev": {"mean": 4.81, "standard_deviation": 0.15, "sites": 6}}, "run_times": ["a batch of r²SCAN relaxations in our DFT code, 75 runs (105 atoms): 17 to 888 s each on 16 vCPUs (AMD EPYC).", "a batch of r²SCAN single points in our DFT code, 6 runs (105 atoms): 11 to 14 s each on 16 vCPUs (AMD EPYC).", "a batch of HSE06 relaxations in our DFT code, 31 runs (105 atoms): 78 to 2,883 s each on 16 vCPUs (AMD EPYC).", "a batch of HSE06 single points in our DFT code, 8 runs (105 atoms): 31 to 480 s each on 16 vCPUs (AMD EPYC)."]}